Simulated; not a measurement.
{"formula": "C4H2CuN2O2", "space_group": "C2/c", "property": "refractive index and optical absorption", "method": {"name": "r²SCAN+rVV10 by independent particles, moved to HSE06's gap, without excitons, local fields, phonons or spin–orbit coupling", "program": "dft", "known_error": "We have no test on magnets, and in our tests on 54 other crystals with direct gaps over 1.2 eV, it missed the refractive index measured below the gap by 3% on average."}, "notes": ["The onsets share the error of HSE06's gap. In our tests on nine magnetic oxides of copper, HSE06's gap was always wider than the measured one, by 1.4 eV on average.", "Coordinates of k are in the reciprocal axes of the conventional cell.", "The remaining notes are on the crystal's structure and ground state.", "r²SCAN binds monovalent Cu in oxides too weakly against divalent Cu and the metal, by about 0.1 eV for each Cu atom in our test against measurement. So it makes Cu₂O unstable against CuO and Cu, though the real one is stable.", "Without a U, the gap in r²SCAN+rVV10 of a compound with moments on an open d shell can be several times too narrow.", "r²SCAN+rVV10 can choose the wrong magnetic order, or give one to a crystal that really has none."], "caution": "Some of these results are doubtful; see the notes after them.", "structure": {"cell": {"a": 15.058, "b": 4.832, "c": 12.88, "beta": 100.56}, "sites": [["Cu", "8f", 0.2415, 0.168, 0.3526], ["C", "8f", 0.0829, 0.215, 0.9424], ["C", "8f", 0.1089, 0.3916, 0.8686], ["C", "8f", 0.1353, 0.3, 0.0377], ["C", "8f", 0.1485, 0.1958, 0.1456], ["O", "8f", 0.1141, -0.0164, 0.1724], ["O", "8f", 0.2053, 0.3468, 0.2131], ["N", "8f", 0.1731, 0.4319, 0.4174], ["N", "8f", 0.1886, 0.4875, 0.5204], ["H", "8f", 0.0331, 0.0531, 0.9277], ["H", "8f", 0.0876, 0.3969, 0.7843]], "relaxed_in": "r²SCAN+rVV10", "starting_structure": "a measured one from the Crystallography Open Database"}, "values": {"refractive_index_at_long_wavelengths": 1.82, "electronic_permittivity": 3.32, "refractive_index_at_589_nm": 1.87, "refractive_index_at_589_nm_by_polarisation": {"along a": 1.71, "along b": 1.87, "perpendicular to the ab plane": 2.01}, "birefringence_at_long_wavelengths": 0.265, "birefringence_at_589_nm": 0.302, "abbe_number": 22, "onset_of_direct_absorption_at_1_per_μm_eV": 3.78, "onset_above_band_gap_eV": 0.01, "onset_of_direct_absorption_at_10_per_μm_eV": 3.78, "direct_absorption_at_589_nm_per_μm": 0, "efficiency_of_an_ideal_solar_cell_0.5_μm_thick_by_direct_absorption_percent": 0.3}, "ground_state": {"method": "r²SCAN+rVV10", "program": "dft", "energy_above_hull_meV_per_atom": 251, "magnetic_order": "antiferromagnetic"}, "notes_on_the_results": {"notes": ["Every transition is moved up by 1.97 eV, which makes the least direct gap 3.78 eV, as in HSE06. That is also its band gap, to within 0.02 eV.", "The transition across r²SCAN+rVV10's least direct gap, at a point near k = (0, 0.4, 0), is weak: its Kane energy 2|p|²/m is 0.09 eV, as a mean over polarisations. The first transition at that point whose mean Kane energy is 1 eV or more lies 2.52 eV higher. But absorption is strong just above that gap, so the transition across the least direct gap doesn't describe the edge.", "Some polarisation reaches 1 per μm at 3.78 eV, and at 4.18 eV all of them do, a spread of 0.40 eV. The first polarisation lies along c and the last at 4° from a, 77° apart.", "Up to 11 eV, the mean ε₂, smoothed by 0.1 eV, has 5 peaks, of which the lowest in energy and the most prominent are 2.1 at 3.9 eV, 6.0 at 6.4 eV, 3.9 at 8.2 eV and 2.2 at 10.2 eV.", "The shift exceeds the gap that it corrects, so the strength of the absorption near the edge is uncertain. Where that absorption is strong, the index is uncertain too, even at long wavelengths. In a magnet one shift for all transitions is crude, and those within an ion's own shell, which colour many such crystals, are missing. Local fields would lower the index and the absorption most for light polarised perpendicular to its layers. In our tests on four layered semiconductors, that index less the one within the layers was 0.2 to 0.6 too high, so a large birefringence may be half the real one, and a small one many times too small or of the wrong sign."]}, "run_times": {"this_property": ["HSE06 single point with band energies (44 atoms, 25 k-points, bands at 8 k-points, spin-polarised): 3.4 min on 16 vCPUs (AMD EPYC).", "r²SCAN+rVV10 single point with independent-particle optics (44 atoms, 96 k-points, 48-point k-mesh for the optics, 228 bands, k·p interpolation between the k-points, spin-polarised): 2.1 min on 16 vCPUs (AMD EPYC).", "r²SCAN+rVV10 single point with independent-particle optics (44 atoms, 96 k-points, 1 k-point for the optics, 58 empty bands, spin-polarised): 2.3 min on 16 vCPUs (AMD EPYC).", "Together these used 2.1 vCPU-hours."]}}